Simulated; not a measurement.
{"formula": "Rb2Li2GeO4", "space_group": "P-1", "property": "surface energy and band edges", "of": {"face": "(0 1 0)", "termination": "O, with Rb at 0.10 Å beneath it as cut"}, "method": {"name": "r²SCAN on a slab, with HSE06 for the band edges that are marked so", "program": "dft", "known_error": "In our tests on ten faces, ionisation energies were on average 0.4 eV off in HSE06 and 0.8 in r²SCAN, and up to 1.1 and 1.7 too low (MgO), and seven faces' affinities 0.3 and 0.4 eV off on average, and up to 0.9 and 1.2; the surface energy is untested."}, "notes": ["The cut breaks 16.9 Rb–O (2.81 to 3.37 Å) and 4.2 Li–O (1.93 Å) bonds per nm², for the two new faces together.", "The slab is bare and stoichiometric. A learned potential (PET-OMat) chose its cut and starting positions, from which r²SCAN relaxed it, with its middle held. A reconstruction may have been missed.", "The remaining notes are on the crystal's structure and ground state.", "The gap in r²SCAN is typically 20 to 30% too narrow, by our tests."], "caution": "Some of these results are doubtful; see the notes after them.", "structure": {"cell": {"a": 5.596, "b": 5.727, "c": 8.802, "alpha": 83.55, "beta": 74.19, "gamma": 85.35}, "sites": [["Rb", "2i", 0.0275, 0.1505, 0.2695], ["Rb", "2i", 0.2867, 0.7236, 0.0217], ["Li", "2i", 0.195, 0.5898, 0.4203], ["Li", "2i", 0.4273, 0.1836, 0.4392], ["Ge", "2i", 0.3556, 0.3148, 0.7235], ["O", "2i", 0.1327, 0.3595, 0.6103], ["O", "2i", 0.2285, 0.2015, 0.9179], ["O", "2i", 0.401, 0.8673, 0.3916], ["O", "2i", 0.4874, 0.4284, 0.2779]], "relaxed_in": "r²SCAN", "starting_structure": "a calculated one from the Materials Project", "slab": {"atoms": 54, "thickness_A": 17.0, "surface_cell": {"a": 5.6, "b": 8.8, "gamma": 105.8}}}, "values": {"surface_energy_J_per_m2": 0.5, "ionisation_energy_eV": 3.95, "electron_affinity_eV": -0.33, "ionisation_energy_hse06_eV": 4.73, "electron_affinity_hse06_eV": -0.56, "tensile_surface_stress_averaged_over_directions_N_per_m": 0.1, "outer_atoms_move_out_from_slab_middle_A": {"O": -0.08}}, "ground_state": {"method": "r²SCAN", "program": "dft", "energy_above_hull_meV_per_atom": 0, "magnetic_order": "none"}, "notes_on_the_results": {"notes": ["Relaxing moves Rb atoms by up to 1.3 Å, so the values are of a face that has rearranged, and may no longer end as it was cut.", "The slab's lowest empty level lies 0.9 eV below the crystal's conduction band. It isn't counted as a state of the face, since it is bound by under 0.7 eV, if at all, and so probably spreads into the vacuum.", "Another cut of this face gives 0.57 J/m²."]}, "run_times": {"this_property": ["The learned potential PET-OMat, first guess at the structure, which DFT may not use (18 atoms): 8 s on 4 vCPUs (AMD EPYC).", "The learned potential PET-OMat, screening and relaxations of candidate slabs, 3 runs (at most 128 atoms): from 74 s (1 face) to 10 min (16 faces) on 16 vCPUs, summing to 13 min.", "r²SCAN relaxation in a fixed cell, 8 runs (cell with vacuum): from 16 s (54 atoms, 6 k-points, 5 steps) to 62 s (54 atoms, 6 k-points, 7 steps) on 16 vCPUs, summing to 4.0 min.", "r²SCAN single point, 11 runs (cell with vacuum): from 12 s to 48 s (both of those: 54 atoms, 12 k-points) on 16 vCPUs, summing to 4.5 min.", "r²SCAN single point, 4 runs: from 19 s (18 atoms, 48 k-points) to 43 s (36 atoms, 6 k-points, cell with vacuum) on 4 vCPUs (Intel Xeon), summing to 1.8 min.", "r²SCAN single point with band energies, 4 runs (54 atoms, cell with vacuum): from 28 s (12 k-points, bands at 29 k-points) to 55 s (16 k-points, bands at 38 k-points) on 16 vCPUs, summing to 3.1 min.", "r²SCAN single point with band energies, 2 runs (18 atoms, bands at 1 k-point): 11 s (24 k-points) and 13 s (32 k-points) on 4 vCPUs (Intel Xeon).", "HSE06 single point with band energies (18 atoms, 24 k-points, bands at 1 k-point): 17 s on 16 vCPUs (Intel Xeon).", "HSE06 single point, 4 runs (36 atoms, cell with vacuum): from 54 s to 2.5 min (both of those: 6 k-points) on 16 vCPUs (Intel Xeon), summing to 5.9 min.", "Together these used 8.4 vCPU-hours.", "These runs were for 4 cuts of its faces together."]}}